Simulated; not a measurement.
{"material": "amorphous Al₀.₉P₀.₁O₁.₆ on Ge", "family": "amorphous insulators on silicon, germanium and other cubic channels", "design": {"channel": "Ge", "host": "Al", "guest": "P", "share": 0.1, "nitrogen": 0}, "what": "one cell of amorphous Al₀.₉P₀.₁O₁.₆", "formula": "Al43O77P5", "method": "Quenched from the melt with the learned potential PET-MAD, which also gave the vibrations, and relaxed with its cell in r²SCAN (our DFT code). The gap with vibrations is from one snapshot, so its difference from the gap at rest is noisy. A gap is at Γ. It passes over one filled level for every 20 anions, and up to as many empty ones that are spread over fewer than ten atoms. Our DFT code is version 0.2.0, and VASP is version 6.6.1, in our patched build r10. PET-MAD gives forces in two ways, as the gradient of its energy and by a quicker direct prediction, which needn't agree with it. This cell was quenched with the gradient, and the glasses in the method's own check against measurements with the direct forces. The optical permittivity is from r²SCAN in VASP.", "check_against_measurements": {"summary": "This method failed its check, against internal photoemission from one group on 12 channels and photoemission from seven groups on silicon. Between channels, a change in the insulator's conduction edge over the channel's valence edge was 0.68 eV off (root mean square), where 0.5 was allowed and predicting no change gives 0.70. A change of insulator was 0.69 eV off for electrons, against 0.64, and 0.87 for holes, against 0.92. Without silica, both were about twice as far off as predicting no change. Against internal photoemission, the conduction edges of insulators other than silica lay 0.5 eV too low on silicon, on average, and 0.5 eV too high on germanium. Barriers for holes were 0.7 eV too high on average, and Al₂O₃'s and HfO₂'s on silicon 0.9 to 2.3 eV too high. Nine of the alloy channels weren't compared, SiGe among them. The channel's gap, which the barrier for electrons subtracts, is unchecked, as are the density, the permittivity and the bonds.", "properties": {}}, "caveats": ["By our own rule, a cell is partly crystallised if its cations' strongest Bragg peak is over half a perfect crystal's. Glassy ones have 0.15 to 0.4 of it, and some lie between.", "The hybrid's gaps of these glasses can miss those of real films by about 2 eV either way. Silica's is 9.9 eV against a measured 8.9 (Afanas'ev and Stesmans, 2000)."], "quench_ps": 13.8, "partly_crystallised": false, "density_g_cm3": 2.602, "optical_permittivity_zz": 2.419, "gap_ev": {"r2scan": 4.527, "hse06": 5.602, "dielectric_dependent_pbe0": 7.977, "dielectric_dependent_pbe0_with_vibrations": 7.488}, "cations": {"Al": {"anions_around": 4.349, "median_bond_angstrom": 1.789}, "P": {"anions_around": 4.0, "median_bond_angstrom": 1.522}}, "largest_force_left_ev_angstrom": 0.044, "structure_from_learned_potential": {"lattice_angstrom": [[11.798, 0.0, 0.0], [0.0, 11.798, 0.0], [0.0, 0.0, 11.798]], "sites_fractional": [["O", 0.2161, 0.3595, 0.744], ["O", 0.2886, 0.2261, 0.5517], ["P", 0.7873, 0.1013, 0.1123], ["O", 0.7009, 0.3617, 0.004], ["Al", 0.3553, 0.3349, 0.0828], ["O", 0.4829, 0.3363, 0.1499], ["O", 0.3091, 0.7991, 0.0355], ["Al", 0.9163, 0.3076, 0.2252], ["Al", 0.047, 0.7037, 0.1117], ["O", 0.5218, 0.5254, 0.9297], ["O", 0.9318, 0.1032, 0.3905], ["O", 0.328, 0.0218, 0.412], ["Al", 0.481, 0.3276, 0.2927], ["Al", 0.5109, 0.1622, 0.7941], ["O", 0.5898, 0.3998, 0.3684], ["Al", 0.1537, 0.1843, 0.6057], ["O", 0.7563, 0.858, 0.9531], ["P", 0.7026, 0.257, 0.9319], ["O", 0.4174, 0.8305, 0.4126], ["Al", 0.9162, 0.8278, 0.5986], ["O", 0.0179, 0.7461, 0.6709], ["O", 0.7776, 0.5441, 0.4325], ["O", 0.8892, 0.0232, 0.104], ["Al", 0.1507, 0.034, 0.8397], ["O", 0.3541, 0.8095, 0.8106], ["O", 0.9456, 0.9333, 0.507], ["Al", 0.3421, 0.3411, 0.6434], ["O", 0.2696, 0.9895, 0.9337], ["O", 0.6526, 0.3387, 0.6211], ["O", 0.124, 0.043, 0.1096], ["O", 0.3996, 0.2494, 0.758], ["Al", 0.3926, 0.4822, 0.8797], ["Al", 0.5982, 0.6993, 0.6723], ["O", 0.5828, 0.2087, 0.9165], ["O", 0.0709, 0.5772, 0.0202], ["O", 0.1392, 0.7339, 0.8651], ["Al", 0.2082, 0.5499, 0.0757], ["Al", 0.6637, 0.5229, 0.3384], ["O", 0.4563, 0.0235, 0.7761], ["O", 0.0971, 0.0754, 0.5268], ["Al", 0.739, 0.2288, 0.6736], ["O", 0.6297, 0.8712, 0.6931], ["Al", 0.0274, 0.3885, 0.4565], ["O", 0.6417, 0.7774, 0.1287], ["O", 0.0744, 0.3089, 0.5772], ["O", 0.0884, 0.8425, 0.0758], ["Al", 0.2471, 0.8176, 0.6948], ["O", 0.7598, 0.2751, 0.8183], ["Al", 0.5873, 0.2896, 0.4813], ["O", 0.3429, 0.5906, 0.4373], ["Al", 0.4058, 0.9325, 0.8858], ["O", 0.6912, 0.7001, 0.5562], ["Al", 0.5577, 0.9936, 0.6653], ["Al", 0.8222, 0.7223, 0.0003], ["O", 0.6222, 0.5474, 0.7208], ["O", 0.4823, 0.2103, 0.3903], ["O", 0.309, 0.8975, 0.5832], ["O", 0.022, 0.9685, 0.9007], ["O", 0.1402, 0.9127, 0.7421], ["O", 0.8638, 0.2027, 0.6063], ["O", 0.7526, 0.5852, 0.977], ["Al", 0.5725, 0.677, 0.205], ["Al", 0.2145, 0.0187, 0.3007], ["O", 0.8406, 0.5723, 0.6354], ["O", 0.9302, 0.7184, 0.8871], ["O", 0.4936, 0.9896, 0.5331], ["Al", 0.7485, 0.4796, 0.0891], ["Al", 0.987, 0.6048, 0.642], ["O", 0.5186, 0.9282, 0.9753], ["O", 0.2709, 0.2244, 0.1317], ["O", 0.2725, 0.91, 0.2113], ["Al", 0.0177, 0.8345, 0.8076], ["P", 0.795, 0.6304, 0.5278], ["O", 0.6241, 0.1259, 0.6961], ["Al", 0.6422, 0.5797, 0.8703], ["Al", 0.337, 0.1891, 0.4169], ["Al", 0.1394, 0.1873, 0.0768], ["O", 0.2562, 0.4569, 0.5687], ["O", 0.187, 0.6662, 0.1748], ["O", 0.8633, 0.8737, 0.7317], ["O", 0.2442, 0.6754, 0.6597], ["O", 0.4649, 0.3712, 0.5549], ["O", 0.8587, 0.4266, 0.1666], ["O", 0.336, 0.353, 0.3398], ["Al", 0.2799, 0.7251, 0.9099], ["Al", 0.1983, 0.3114, 0.2497], ["O", 0.8119, 0.1944, 0.197], ["Al", 0.1236, 0.4335, 0.6553], ["Al", 0.3436, 0.5876, 0.6031], ["O", 0.657, 0.7171, 0.8155], ["O", 0.8866, 0.7184, 0.4959], ["O", 0.0416, 0.5118, 0.5419], ["Al", 0.4571, 0.6859, 0.4231], ["O", 0.6559, 0.5456, 0.1893], ["O", 0.9178, 0.3217, 0.3804], ["O", 0.0864, 0.9632, 0.3513], ["O", 0.2508, 0.4308, 0.1451], ["O", 0.1509, 0.1887, 0.9311], ["O", 0.7013, 0.2045, 0.4482], ["O", 0.6823, 0.029, 0.1248], ["O", 0.2942, 0.5799, 0.9492], ["Al", 0.7346, 0.8444, 0.8023], ["Al", 0.0078, 0.9638, 0.0484], ["Al", 0.2686, 0.4634, 0.4168], ["O", 0.1931, 0.1379, 0.7405], ["Al", 0.0445, 0.6182, 0.8788], ["O", 0.779, 0.1618, 0.9903], ["O", 0.5851, 0.6492, 0.3579], ["O", 0.2164, 0.1692, 0.3256], ["O", 0.903, 0.7167, 0.1222], ["O", 0.4752, 0.669, 0.5839], ["O", 0.138, 0.4109, 0.3576], ["O", 0.4256, 0.692, 0.2275], ["Al", 0.6395, 0.8991, 0.0488], ["Al", 0.3078, 0.7619, 0.1826], ["O", 0.4061, 0.483, 0.7245], ["O", 0.058, 0.272, 0.1752], ["Al", 0.2544, 0.2525, 0.8378], ["Al", 0.5483, 0.4382, 0.6607], ["Al", 0.8446, 0.2058, 0.4603], ["Al", 0.2225, 0.9258, 0.0658], ["P", 0.3877, 0.9308, 0.488], ["P", 0.0147, 0.0207, 0.4439], ["O", 0.3376, 0.352, 0.9362], ["O", 0.0477, 0.5276, 0.7587]]}, "structure_after_r2scan": {"lattice_angstrom": [[11.692, -0.101, 0.042], [-0.101, 11.846, -0.242], [0.042, -0.242, 11.744]], "sites_fractional": [["O", 0.2144, 0.3597, 0.7455], ["O", 0.2868, 0.2247, 0.5505], ["P", 0.7842, 0.1035, 0.1162], ["O", 0.7107, 0.3576, 0.0055], ["Al", 0.3567, 0.3429, 0.0827], ["O", 0.4858, 0.3406, 0.148], ["O", 0.3062, 0.8008, 0.0247], ["Al", 0.9176, 0.3119, 0.2255], ["Al", 0.0459, 0.7088, 0.1177], ["O", 0.5253, 0.5232, 0.9295], ["O", 0.9267, 0.0957, 0.3847], ["O", 0.3255, 0.0156, 0.411], ["Al", 0.4797, 0.327, 0.2905], ["Al", 0.5085, 0.1631, 0.7906], ["O", 0.5904, 0.3997, 0.3686], ["Al", 0.1497, 0.1853, 0.6063], ["O", 0.7617, 0.871, 0.9576], ["P", 0.7053, 0.2515, 0.9322], ["O", 0.4156, 0.8236, 0.4072], ["Al", 0.922, 0.8291, 0.5982], ["O", 0.0196, 0.7459, 0.6692], ["O", 0.7756, 0.5462, 0.4267], ["O", 0.8906, 0.0321, 0.1102], ["Al", 0.1504, 0.037, 0.8418], ["O", 0.3525, 0.8109, 0.8055], ["O", 0.9432, 0.9327, 0.5054], ["Al", 0.3421, 0.3412, 0.6426], ["O", 0.2703, 0.9931, 0.9351], ["O", 0.6525, 0.3338, 0.6278], ["O", 0.1295, 0.0445, 0.1201], ["O", 0.3992, 0.2496, 0.7537], ["Al", 0.3928, 0.4827, 0.8812], ["Al", 0.6029, 0.7016, 0.68], ["O", 0.5813, 0.2107, 0.9143], ["O", 0.067, 0.5814, 0.0222], ["O", 0.1328, 0.7355, 0.8658], ["Al", 0.2064, 0.5539, 0.0746], ["Al", 0.6598, 0.524, 0.3344], ["O", 0.4571, 0.0217, 0.782], ["O", 0.0943, 0.0779, 0.5204], ["Al", 0.7387, 0.2233, 0.672], ["O", 0.6318, 0.8683, 0.701], ["Al", 0.0276, 0.3853, 0.4595], ["O", 0.6623, 0.7675, 0.1136], ["O", 0.0722, 0.3088, 0.5789], ["O", 0.0862, 0.8457, 0.0789], ["Al", 0.2414, 0.8153, 0.6931], ["O", 0.7671, 0.2626, 0.8195], ["Al", 0.5867, 0.2904, 0.4789], ["O", 0.3469, 0.5911, 0.4438], ["Al", 0.4053, 0.931, 0.8896], ["O", 0.6895, 0.6993, 0.5566], ["Al", 0.5574, 0.9862, 0.6695], ["Al", 0.8095, 0.7299, 0.0163], ["O", 0.6251, 0.5506, 0.7206], ["O", 0.4785, 0.2109, 0.3851], ["O", 0.2953, 0.887, 0.5736], ["O", 0.0234, 0.9708, 0.9083], ["O", 0.1385, 0.913, 0.7443], ["O", 0.8623, 0.1968, 0.6003], ["O", 0.7577, 0.5831, 0.9776], ["Al", 0.5796, 0.6738, 0.1942], ["Al", 0.2063, 0.0198, 0.2857], ["O", 0.8404, 0.5762, 0.63], ["O", 0.9226, 0.7246, 0.8933], ["O", 0.4867, 0.9795, 0.5395], ["Al", 0.7586, 0.4799, 0.0872], ["Al", 0.988, 0.604, 0.645], ["O", 0.5169, 0.9222, 0.9814], ["O", 0.2738, 0.2309, 0.1309], ["O", 0.2789, 0.9127, 0.2047], ["Al", 0.0153, 0.8355, 0.8127], ["P", 0.7957, 0.6332, 0.5242], ["O", 0.6223, 0.1216, 0.6925], ["Al", 0.6466, 0.5811, 0.8724], ["Al", 0.3367, 0.1761, 0.4179], ["Al", 0.1421, 0.1865, 0.0786], ["O", 0.2583, 0.455, 0.571], ["O", 0.1889, 0.6739, 0.1742], ["O", 0.8686, 0.8756, 0.7339], ["O", 0.2425, 0.6696, 0.6685], ["O", 0.4675, 0.3715, 0.5552], ["O", 0.8679, 0.4305, 0.1666], ["O", 0.3369, 0.3603, 0.3344], ["Al", 0.2763, 0.7217, 0.8991], ["Al", 0.2021, 0.313, 0.2513], ["O", 0.8058, 0.2033, 0.1978], ["Al", 0.123, 0.4346, 0.6596], ["Al", 0.3457, 0.5856, 0.6101], ["O", 0.6626, 0.7194, 0.8242], ["O", 0.8865, 0.721, 0.4916], ["O", 0.0446, 0.5104, 0.5448], ["Al", 0.4629, 0.6869, 0.4389], ["O", 0.6617, 0.5446, 0.1863], ["O", 0.917, 0.3185, 0.3813], ["O", 0.0827, 0.9588, 0.3447], ["O", 0.2495, 0.4376, 0.1427], ["O", 0.1517, 0.1856, 0.9324], ["O", 0.698, 0.204, 0.4426], ["O", 0.6807, 0.0278, 0.1348], ["O", 0.2912, 0.5805, 0.9441], ["Al", 0.7413, 0.8468, 0.8087], ["Al", 0.0068, 0.9651, 0.0555], ["Al", 0.2699, 0.4649, 0.4189], ["O", 0.1892, 0.1378, 0.7388], ["Al", 0.0337, 0.6228, 0.8845], ["O", 0.7715, 0.153, 0.9918], ["O", 0.5786, 0.6502, 0.351], ["O", 0.2193, 0.1672, 0.3225], ["O", 0.9013, 0.7215, 0.1311], ["O", 0.4757, 0.6745, 0.5943], ["O", 0.1381, 0.4098, 0.3604], ["O", 0.4349, 0.6928, 0.1894], ["Al", 0.6405, 0.8991, 0.0507], ["Al", 0.3149, 0.7661, 0.1714], ["O", 0.4075, 0.4833, 0.7264], ["O", 0.0591, 0.2708, 0.1773], ["Al", 0.2521, 0.254, 0.8369], ["Al", 0.551, 0.4358, 0.6656], ["Al", 0.842, 0.2019, 0.4547], ["Al", 0.2229, 0.9245, 0.0616], ["P", 0.3803, 0.9244, 0.4848], ["P", 0.0107, 0.018, 0.439], ["O", 0.3373, 0.3537, 0.9356], ["O", 0.0418, 0.5288, 0.7624]]}, "run_times": ["r²SCAN and HSE06 on the channel's crystal in our DFT code (8 atoms): 44 s on 16 vCPUs (Intel Xeon).", "melt and quench of the insulator on the channel with PET-MAD, 10 runs (255 atoms): 787 to 2,068 s each on 16 vCPUs (AMD EPYC, Intel Xeon).", "r²SCAN relaxation of the stack in our DFT code, 10 runs (255 atoms): 232 to 495 s each on 16 vCPUs (AMD EPYC, Intel Xeon).", "melt, quench and vibrations of the glass with PET-MAD, on its energy's gradient, 6 runs (125 atoms): 3,792 to 4,442 s each on 4 vCPUs (AMD EPYC).", "r²SCAN relaxation of the glass in our DFT code, 6 runs (125 atoms): 90 to 235 s each on 16 vCPUs (AMD EPYC, Intel Xeon).", "levels of the glass in our DFT code, once with HSE06 and twice with dielectric-dependent PBE0, 6 runs (125 atoms): 140 to 369 s each on 16 vCPUs (AMD EPYC, Intel Xeon)."]}